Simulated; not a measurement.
{"formula": "Sr2Pd3PtSb4", "space_group": "P-4m2", "property": "electric field gradients and quadrupole couplings", "method": {"name": "r²SCAN", "program": "dft", "known_error": "In our tests on 74 crystals, 83 quadrupole couplings of various elements lay typically 10% from the measured ones, and within 25% four times in five, though small ones can be far off."}, "notes": ["Spin–orbit coupling is left out, which can move the gradients at and beside Pt and Sb. In our tests it moved some heavy elements' by next to nothing, and Bi's in Bi₂Se₃ by over half."], "caution": "Some of these results are doubtful; see the notes after them.", "values": {"sites": null}, "structure": {"cell": {"a": 4.679, "c": 10.711}, "sites": [["Sr", "2g", 0, 0.5, 0.2408], ["Pd", "1a", 0, 0, 0], ["Pd", "2g", 0, 0.5, 0.6282], ["Pt", "1b", 0.5, 0.5, 0], ["Sb", "1c", 0.5, 0.5, 0.5], ["Sb", "1d", 0, 0, 0.5], ["Sb", "2g", 0, 0.5, 0.8746]], "relaxed_in": "r²SCAN", "starting_structure": "a calculated one from the Alexandria database"}, "ground_state": {"method": "r²SCAN", "program": "dft", "energy_above_hull_meV_per_atom": 12, "magnetic_order": "none"}, "notes_on_the_results": {"notes": ["The gradients are for atoms at rest. Vzz is the tensor's principal value of largest size, in 10²¹ V/m², and η its asymmetry. A site's number counts its element's sites in the structure's order. None is given as a value, since a gradient at Pt didn't settle.", "The gradient at Pt didn't settle, since its Vzz of about +0.79 changes by 0.21 on a coarser mesh of k-points.", "Vzz at other sites: Sr +0.60, Pd1 +0.49, Pd2 −1.23, Sb1 −21.5, Sb2 −20.9, Sb3 −3.30.", "At another element's site that isn't called unsure, a coarser mesh of k-points may change the gradient by up to a quarter, or by 0.04 × 10²¹ V/m² where it is small."]}, "run_times": {"this_property": ["r²SCAN single point with electric field gradients (10 atoms, 1,620 k-points, 800 eV cutoff): 1.8 min on 16 vCPUs (AMD EPYC).", "r²SCAN single point with electric field gradients (10 atoms, 784 k-points, 800 eV cutoff): 2.6 min on 4 vCPUs (AMD EPYC).", "Together these used 39 vCPU-minutes."]}}